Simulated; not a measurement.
{"material": "Sn₄As₃ on 6H-SiC(000-1)", "family": "contacts to silicon carbide", "design": {"semiconductor": "6H-SiC", "face": "(000-1)", "contact": "Sn4As3"}, "name": "Sn₄As₃ on 6H-SiC(000-1)", "semiconductor": "6H-SiC", "semiconductor_face": "(000-1)", "contact": "Sn4As3", "contact_structure": "relaxed from COD 1010003", "contact_space_group": "R-3m", "spin": "none, so any magnetic order is left out", "terminating_element": null, "segregated_element": null, "method": "Periodic cells of alternating semiconductor and contact, each with two interfaces and its own orientation of the contact, which takes the strain. The learned potential PET-MAD chose each cell's endings and arrangement. Our DFT code then relaxed all but the semiconductor's middle in r²SCAN (PAW, 480 eV). A barrier joins r²SCAN's Fermi level to the bulk's HSE06 band edges through the electrostatic potential in that middle, with spin–orbit coupling in the valence edge. It is the named face's, and the interface energy is the mean of that face's and the opposite one's. The interface energy is against the bulk semiconductor and the strained contact, whose strain energy is the learned potential's, at the chemical potentials given, which are in the middle of any range that is left free, and against the pure element for any added atoms. That with no reservoir has each cell at the potentials that favour it least, of those that the two crystals allow. A relaxation has settled once its forces are under 0.12 eV/Å and the next step promises under 0.03 eV, or once they are under 0.35 eV/Å and two steps have gained under 0.03 eV.", "check_against_measurements": {"summary": "This method failed its comparison with measurements on such contacts. Against 8 published barriers of cleanly laid or reacted contacts on bare 6H-SiC, it was 0.39 eV off (root mean square), and 0.18 eV too high on average. Seven more, on oxygen-covered 3C-SiC, were 0.71 eV too low. Over all 15, the difference between two contacts was 0.51 eV off, which is worse than the 0.41 eV of predicting none, and had the right sign in only 12 of 23 pairs that differ by 0.2 eV or more. Most compounds, and interface energies, are unchecked. The calculated gaps are 0.11 to 0.14 eV under the measured ones in Hara's thesis (Kyoto University). So these values are this method's, and aren't known to be a real contact's.", "properties": {}}, "notes": ["with one cell, the barrier is that of the arrangement found, and another search could give a different one", "on this polar face the barrier is rough, as the potential's slope in the semiconductor's middle is followed in a straight line to the face", "arsenic's chemical potential is against its layers as r²SCAN relaxed them, which lie much further apart than in grey arsenic", "every interface is clean and at 0 K; the search lets the outer 3 to 4 Å of each crystal mix, which for a reactive metal can take up most or all of the contact, as that may be only 11 Å thick", "the search is short and can miss the lowest arrangement, and the barriers have no image lowering or band bending", "the k-mesh is shifted to leave out the zone's centre, so states at a band's very edge aren't sampled; a negative barrier means that the Fermi level lies in the band, and its size is rough", "VASP supplied the band edges' small steps from the k-mesh to the true extrema, and the spin–orbit shift", "the search could add or remove outer atoms, so the element that meets the contact needn't be the one that usually ends this face"], "electron_barrier_eV": 1.89, "hole_barrier_eV": 1.02, "hse06_band_gap_eV": 2.91, "interface_energy_J_per_m2": 1.52, "interface_energy_with_no_reservoir_J_per_m2": 1.55, "values_are": "means over the cells", "cells_without_a_result": 0, "barrier_standard_error_eV": 0.27, "barrier_standard_error_is": "from the 0.27 eV by which such a contact's cells usually scatter", "chemical_potentials_against_the_elements_eV": {"Si": -0.36, "C": -0.36, "Sn": -0.11, "As": -0.14}, "cells": [{"contact_face": "(0001)", "contact_strains_percent": [-1.0, -1.0], "area_angstrom2": 57.4, "formula": "C63As17Si63Sn25", "electron_barrier_eV": 1.89, "hole_barrier_eV": 1.02, "interface_energy_J_per_m2": 1.52, "rough_electron_barrier_at_the_opposite_face_eV": 0.88, "k_mesh": [4, 4, 1], "largest_force_eV_per_angstrom": 0.069, "relaxation_settled": true, "thickest_mixed_layer_angstrom": 0.0, "contact_atoms": 42, "contact_atoms_over_3.6_angstrom_from_the_semiconductors": 28, "structure_from_the_learned_potential": {"lattice_angstrom": [[6.153, 5.329, 0.0], [-7.692, 2.664, 0.0], [-2.775, 1.148, 41.905]], "species": ["Sn", "Sn", "Sn", "Sn", "As", "As", "As", "Si", "Si", "Si", "Si", "Si", "Si", "Si", "C", "C", "C", "C", "C", "C", "C", "Si", "Si", "Si", "Si", "Si", "Si", "Si", "C", "C", "C", "C", "C", "C", "C", "Si", "Si", "Si", "Si", "Si", "Si", "Si", "C", "C", "C", "C", "C", "C", "C", "Si", "Si", "Si", "Si", "Si", "Si", "Si", "C", "C", "C", "C", "C", "C", "C", "Si", "Si", "Si", "Si", "Si", "Si", "Si", "C", "C", "C", "C", "C", "C", "C", "Si", "Si", "Si", "Si", "Si", "Si", "Si", "C", "C", "C", "C", "C", "C", "C", "Si", "Si", "Si", "Si", "Si", "Si", "Si", "C", "C", "C", "C", "C", "C", "C", "Si", "Si", "Si", "Si", "Si", "Si", "Si", "C", "C", "C", "C", "C", "C", "C", "Si", "Si", "Si", "Si", "Si", "Si", "Si", "C", "C", "C", "C", "C", "C", "C", "As", "As", "Sn", "Sn", "Sn", "Sn", "Sn", "Sn", "Sn", "Sn", "Sn", "As", "As", "As", "As", "Sn", "Sn", "Sn", "Sn", "As", "As", "As", "As", "Sn", "Sn", "Sn", "Sn", "As", "As", "As", "As", "Sn", "Sn", "Sn", "Sn"], "cartesian_positions_angstrom": [[-2.985, 2.034, -13.142], [4.54, 4.101, -13.099], [0.066, 7.014, -13.073], [0.346, 1.857, -13.067], [1.302, 4.466, -12.782], [-4.547, 4.378, -12.752], [-1.397, 4.463, -12.751], [-3.069, 1.788, -10.428], [4.606, 4.436, -10.415], [1.518, 4.444, -10.389], [-4.611, 4.44, -10.376], [-0.002, 7.109, -10.377], [-1.532, 4.444, -10.366], [0.007, 1.779, -10.373], [-1.535, 0.886, -9.789], [3.062, 3.558, -9.779], [1.545, 6.222, -9.779], [-1.541, 6.222, -9.765], [-6.149, 3.552, -9.76], [-3.072, 3.559, -9.763], [-0.004, 3.55, -9.749], [1.541, 6.221, -7.875], [-1.539, 0.889, -7.88], [3.075, 3.556, -7.873], [-3.074, 3.553, -7.867], [-1.54, 6.221, -7.866], [-6.152, 3.553, -7.86], [0.001, 3.551, -7.855], [3.078, 5.33, -7.26], [0.002, 5.332, -7.256], [-0.002, 0.003, -7.255], [-3.078, 5.331, -7.255], [-4.612, 2.665, -7.254], [-1.539, 2.662, -7.252], [1.541, 2.666, -7.251], [-4.614, 2.665, -5.349], [-3.076, 5.33, -5.35], [-1.538, 2.663, -5.349], [0.002, 5.331, -5.35], [0.0, 0.002, -5.35], [1.541, 2.666, -5.348], [3.079, 5.33, -5.352], [-6.153, 3.553, -4.724], [3.078, 3.554, -4.724], [-3.076, 3.553, -4.725], [-1.538, 6.218, -4.725], [-1.538, 0.888, -4.724], [0.001, 3.553, -4.725], [1.54, 6.217, -4.725], [-6.153, 3.553, -2.831], [3.077, 3.553, -2.831], [-3.077, 3.553, -2.831], [-1.538, 6.217, -2.831], [-1.538, 0.888, -2.831], [0.0, 3.553, -2.831], [1.538, 6.217, -2.831], [0.0, 1.776, -2.204], [1.538, 4.441, -2.204], [-4.615, 4.441, -2.204], [4.615, 4.441, -2.204], [-3.077, 1.776, -2.204], [-1.538, 4.441, -2.204], [0.0, 7.105, -2.204], [0.0, 1.776, -0.317], [1.538, 4.441, -0.317], [-4.615, 4.441, -0.317], [4.615, 4.441, -0.317], [-3.077, 1.776, -0.317], [-1.538, 4.441, -0.317], [0.0, 7.105, -0.317], [-4.615, 2.664, 0.307], [-3.077, 5.329, 0.307], [-1.538, 2.664, 0.307], [0.0, 5.329, 0.307], [0.0, 0.0, 0.307], [1.538, 2.664, 0.307], [3.077, 5.329, 0.307], [-4.615, 2.664, 2.2], [-3.077, 5.329, 2.2], [-1.538, 2.664, 2.2], [0.0, 5.329, 2.2], [0.0, 0.0, 2.2], [1.538, 2.664, 2.2], [3.077, 5.329, 2.2], [0.0, 1.776, 2.831], [1.538, 4.441, 2.831], [-4.615, 4.441, 2.831], [4.615, 4.441, 2.831], [-3.077, 1.776, 2.831], [-1.538, 4.441, 2.831], [0.0, 7.105, 2.831], [0.0, 1.775, 4.724], [1.538, 4.439, 4.723], [-4.614, 4.438, 4.723], [4.615, 4.44, 4.722], [-3.076, 1.775, 4.724], [-1.538, 4.439, 4.723], [0.001, 7.104, 4.722], [-6.153, 3.55, 5.348], [3.078, 3.55, 5.346], [-3.075, 3.552, 5.35], [-1.538, 6.216, 5.346], [-1.538, 0.886, 5.349], [-0.001, 3.551, 5.349], [1.539, 6.215, 5.348], [3.075, 3.551, 7.238], [-1.537, 6.216, 7.238], [-6.15, 3.549, 7.244], [1.538, 6.216, 7.245], [-0.004, 3.548, 7.245], [-1.539, 0.887, 7.245], [-3.074, 3.546, 7.247], [1.539, 2.663, 7.858], [3.076, 5.323, 7.86], [-0.003, 5.326, 7.86], [-4.613, 2.663, 7.862], [-7.691, 2.66, 7.859], [-3.076, 5.33, 7.86], [-1.538, 2.659, 7.873], [-3.074, 5.314, 9.756], [1.521, 2.651, 9.763], [0.019, 5.316, 9.766], [3.074, 5.341, 9.767], [-0.001, 0.013, 9.766], [-4.613, 2.666, 9.779], [-1.538, 2.656, 9.799], [1.538, 6.217, 10.352], [-6.154, 3.548, 10.355], [3.072, 3.546, 10.364], [-3.074, 3.559, 10.364], [-1.532, 6.216, 10.369], [0.002, 3.549, 10.371], [-1.542, 0.871, 10.373], [3.031, 3.522, 12.353], [-1.489, 6.236, 12.36], [-6.161, 3.54, 12.613], [1.493, 6.223, 12.631], [0.064, 3.567, 12.63], [-3.072, 3.758, 12.637], [-1.567, 0.691, 12.653], [1.544, 2.203, 15.803], [-2.32, 3.518, 15.848], [4.603, 4.863, 15.797], [0.756, 6.216, 15.838], [-0.754, 1.718, 17.252], [-4.626, 3.099, 17.279], [2.296, 4.457, 17.254], [-1.568, 5.75, 17.281], [-3.072, 1.283, 19.222], [-6.943, 2.663, 19.216], [0.01, 4.002, 19.212], [-3.803, 5.29, 19.234], [0.765, 6.208, 20.884], [4.606, 4.864, 20.898], [-2.302, 3.524, 20.868], [1.529, 2.207, 20.879], [-0.719, 1.724, 22.521], [-4.595, 3.111, 22.478], [2.291, 4.422, 22.484], [-1.516, 5.713, 22.524], [-3.141, 1.321, 24.548], [-6.952, 2.708, 24.431], [-0.008, 4.005, 24.495], [-3.879, 5.291, 24.49], [0.711, 6.233, 25.987], [4.625, 4.893, 25.838], [-2.324, 3.524, 25.855], [1.517, 2.189, 25.939]]}, "structure_relaxed_in_r2scan": {"lattice_angstrom": [[6.153, 5.329, 0.0], [-7.692, 2.664, 0.0], [-2.669, 1.142, 41.922]], "species": ["Sn", "Sn", "Sn", "Sn", "As", "As", "As", "Si", "Si", "Si", "Si", "Si", "Si", "Si", "C", "C", "C", "C", "C", "C", "C", "Si", "Si", "Si", "Si", "Si", "Si", "Si", "C", "C", "C", "C", "C", "C", "C", "Si", "Si", "Si", "Si", "Si", "Si", "Si", "C", "C", "C", "C", "C", "C", "C", "Si", "Si", "Si", "Si", "Si", "Si", "Si", "C", "C", "C", "C", "C", "C", "C", "Si", "Si", "Si", "Si", "Si", "Si", "Si", "C", "C", "C", "C", "C", "C", "C", "Si", "Si", "Si", "Si", "Si", "Si", "Si", "C", "C", "C", "C", "C", "C", "C", "Si", "Si", "Si", "Si", "Si", "Si", "Si", "C", "C", "C", "C", "C", "C", "C", "Si", "Si", "Si", "Si", "Si", "Si", "Si", "C", "C", "C", "C", "C", "C", "C", "Si", "Si", "Si", "Si", "Si", "Si", "Si", "C", "C", "C", "C", "C", "C", "C", "As", "As", "Sn", "Sn", "Sn", "Sn", "Sn", "Sn", "Sn", "Sn", "Sn", "As", "As", "As", "As", "Sn", "Sn", "Sn", "Sn", "As", "As", "As", "As", "Sn", "Sn", "Sn", "Sn", "As", "As", "As", "As", "Sn", "Sn", "Sn", "Sn"], "cartesian_positions_angstrom": [[-2.932, 2.037, -13.137], [4.666, 4.104, -13.121], [0.15, 7.088, -13.032], [0.252, 1.676, -13.069], [1.258, 4.473, -12.798], [-4.63, 4.376, -12.782], [-1.336, 4.47, -12.735], [-3.074, 1.782, -10.423], [4.613, 4.434, -10.421], [1.514, 4.445, -10.389], [-4.62, 4.438, -10.384], [-0.0, 7.108, -10.373], [-1.529, 4.448, -10.355], [0.008, 1.772, -10.376], [-1.538, 0.885, -9.784], [3.063, 3.557, -9.785], [1.542, 6.217, -9.766], [-1.541, 6.221, -9.754], [-6.149, 3.556, -9.748], [-3.075, 3.559, -9.767], [-0.003, 3.546, -9.746], [1.541, 6.219, -7.872], [-1.54, 0.887, -7.879], [3.074, 3.556, -7.878], [-3.076, 3.555, -7.87], [-1.539, 6.223, -7.864], [-6.153, 3.556, -7.859], [-0.0, 3.55, -7.855], [3.078, 5.328, -7.253], [0.001, 5.33, -7.248], [-0.002, 0.004, -7.248], [-3.08, 5.332, -7.252], [-4.612, 2.665, -7.25], [-1.541, 2.662, -7.25], [1.54, 2.668, -7.244], [-4.614, 2.664, -5.351], [-3.078, 5.331, -5.352], [-1.539, 2.663, -5.351], [0.001, 5.33, -5.35], [-0.001, 0.002, -5.35], [1.54, 2.666, -5.348], [3.078, 5.329, -5.352], [-6.153, 3.554, -4.724], [3.077, 3.554, -4.722], [-3.077, 3.554, -4.724], [-1.538, 6.218, -4.725], [-1.538, 0.889, -4.723], [-0.001, 3.552, -4.723], [1.54, 6.217, -4.724], [-6.153, 3.553, -2.831], [3.077, 3.553, -2.831], [-3.077, 3.553, -2.831], [-1.538, 6.217, -2.831], [-1.538, 0.888, -2.831], [0.0, 3.553, -2.831], [1.538, 6.217, -2.831], [0.0, 1.776, -2.204], [1.538, 4.441, -2.204], [-4.615, 4.441, -2.204], [4.615, 4.441, -2.204], [-3.077, 1.776, -2.204], [-1.538, 4.441, -2.204], [0.0, 7.105, -2.204], [0.0, 1.776, -0.317], [1.538, 4.441, -0.317], [-4.615, 4.441, -0.317], [4.615, 4.441, -0.317], [-3.077, 1.776, -0.317], [-1.538, 4.441, -0.317], [0.0, 7.105, -0.317], [-4.615, 2.664, 0.307], [-3.077, 5.329, 0.307], [-1.538, 2.664, 0.307], [0.0, 5.329, 0.307], [0.0, 0.0, 0.307], [1.538, 2.664, 0.307], [3.077, 5.329, 0.307], [-4.615, 2.664, 2.2], [-3.077, 5.329, 2.2], [-1.538, 2.664, 2.2], [0.0, 5.329, 2.2], [0.0, 0.0, 2.2], [1.538, 2.664, 2.2], [3.077, 5.329, 2.2], [0.0, 1.776, 2.831], [1.538, 4.441, 2.831], [-4.615, 4.441, 2.831], [4.615, 4.441, 2.831], [-3.077, 1.776, 2.831], [-1.538, 4.441, 2.831], [0.0, 7.105, 2.831], [-0.001, 1.776, 4.722], [1.536, 4.44, 4.722], [-4.616, 4.439, 4.722], [4.614, 4.441, 4.721], [-3.078, 1.776, 4.722], [-1.54, 4.439, 4.722], [-0.0, 7.105, 4.722], [-6.155, 3.552, 5.344], [3.075, 3.551, 5.342], [-3.078, 3.552, 5.345], [-1.54, 6.216, 5.343], [-1.54, 0.887, 5.345], [-0.002, 3.552, 5.346], [1.537, 6.216, 5.345], [3.072, 3.553, 7.231], [-1.54, 6.22, 7.233], [-6.153, 3.551, 7.238], [1.535, 6.218, 7.238], [-0.006, 3.55, 7.24], [-1.54, 0.887, 7.238], [-3.077, 3.547, 7.239], [1.538, 2.665, 7.857], [3.074, 5.324, 7.852], [-0.007, 5.329, 7.854], [-4.617, 2.665, 7.855], [-7.693, 2.662, 7.857], [-3.079, 5.332, 7.851], [-1.541, 2.66, 7.862], [-3.076, 5.306, 9.737], [1.519, 2.648, 9.757], [0.021, 5.314, 9.753], [3.078, 5.348, 9.75], [-0.002, 0.018, 9.758], [-4.615, 2.664, 9.765], [-1.54, 2.657, 9.778], [1.541, 6.215, 10.346], [-6.154, 3.547, 10.364], [3.076, 3.551, 10.364], [-3.077, 3.557, 10.354], [-1.539, 6.215, 10.366], [-0.001, 3.549, 10.362], [-1.543, 0.878, 10.37], [3.068, 3.533, 12.326], [-1.518, 6.211, 12.331], [-6.162, 3.562, 12.62], [1.52, 6.243, 12.595], [0.022, 3.558, 12.607], [-3.033, 3.709, 12.598], [-1.588, 0.72, 12.635], [1.555, 2.235, 15.852], [-2.308, 3.541, 15.893], [4.64, 4.842, 15.849], [0.787, 6.199, 15.872], [-0.756, 1.73, 17.274], [-4.642, 3.094, 17.295], [2.334, 4.448, 17.298], [-1.53, 5.73, 17.328], [-3.054, 1.307, 19.262], [-6.899, 2.693, 19.197], [-0.006, 3.991, 19.213], [-3.789, 5.321, 19.272], [0.778, 6.205, 20.881], [4.631, 4.887, 20.914], [-2.302, 3.51, 20.899], [1.524, 2.202, 20.911], [-0.728, 1.76, 22.552], [-4.62, 3.086, 22.484], [2.319, 4.436, 22.452], [-1.512, 5.731, 22.548], [-3.185, 1.304, 24.637], [-6.954, 2.687, 24.48], [-0.038, 3.997, 24.604], [-3.819, 5.31, 24.578], [0.651, 6.23, 26.042], [4.614, 4.909, 25.885], [-2.344, 3.496, 25.894], [1.529, 2.19, 25.922]]}}], "run_times": ["structure search with the learned potential PET-MAD (168 atoms): 667 s on 16 vCPUs (Intel Xeon).", "r²SCAN relaxation in our DFT code (168 atoms): 190 s on 16 vCPUs (Intel Xeon).", "r²SCAN single point in our DFT code (168 atoms): 854 s on 16 vCPUs (Intel Xeon)."]}